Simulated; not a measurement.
{"formula": "HfAu4", "space_group": "I4/m", "property": "band gap", "method": {"name": "HSE06, without phonons or spin–orbit coupling", "program": "dft", "known_error": "In our tests HSE06 closed several narrow gaps, of up to 0.3 eV, and an optical one of 0.75 eV. A zero can also be false where the real crystal has a lower symmetry."}, "caution": "The crystal's structure or ground state is in some doubt; see the notes after the results.", "values": {"band_gap_eV": 0.0, "band_gap_with_spin_orbit_eV": null}, "structure": {"cell": {"a": 6.647, "c": 4.034}, "sites": [["Hf", "2a", 0, 0, 0], ["Au", "8h", 0.2053, 0.3944, 0]], "relaxed_in": "r²SCAN", "starting_structure": "a calculated one, made by putting other elements into a structure from the Materials Project or the Crystallography Open Database and relaxing it with the learned potential PET-OMat"}, "ground_state": {"method": "r²SCAN", "program": "dft", "energy_above_hull_meV_per_atom": 11, "band_gap_eV": 0.0, "band_gap_with_spin_orbit_eV": 0.0, "magnetic_order": "none"}, "notes_on_the_results": {"notes": ["HSE06 with spin–orbit coupling wasn't run, since so plain a metal would have no gap with it either.", "The remaining notes are on the crystal's structure and ground state.", "The crystal lies 11 meV per atom above another structure of this formula, one built by analogy with a form of ZrAu₄, in space group Pnma."]}, "run_times": {"this_property": ["HSE06 single point with band energies (5 atoms, 192 k-points, bands at 5 k-points): 16 s on 16 vCPUs (AMD EPYC)."]}}